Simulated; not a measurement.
{"formula": "SrHgBe2F8", "space_group": "C2/m", "property": "relaxed structure and formation energy", "method": {"name": "r²SCAN", "program": "dft", "known_error": "On oxides and halides in our tests, it missed measured formation enthalpies by 0.07 eV per atom and volumes by 1% on average. Its competing phases and elements may have used any of our builds. Put on one zero, their energies agreed within 0.13 meV per atom in nine of ten, but about one magnetic run in fifty ended in another state."}, "notes": ["The values with spin–orbit coupling rest on a further run, with no atom moved. All the others leave it out.", "The hull is built from a list of measured and predicted phases of these elements, in the same method. Most of those were relaxed by a learned potential and then loosely by DFT, which in a few left the potential's cell as it was.", "A label such as F1 counts that element's sites, in the structure's order.", "Our list of phases has no other structure of this formula, so none was compared.", "The gap of a halide in r²SCAN is typically 25 to 35% too narrow, by our tests.", "With spin–orbit coupling a gap in r²SCAN is usually too narrow, so it needn't be nearer the real one than the gap without."], "structure": {"cell": {"a": 7.626, "b": 5.334, "c": 7.969, "beta": 92.83}, "sites": [["Sr", "2a", 0, 0, 0], ["Hg", "2c", 0, 0, 0.5], ["Be", "4i", 0.3951, 0, 0.7441], ["F", "4i", 0.2831, 0, 0.5769], ["F", "4i", 0.3062, 0, 0.9146], ["F", "8j", -0.0084, 0.2584, 0.2566]], "relaxed_in": "r²SCAN", "before_relaxation": {"source": "a calculated one from the Alexandria database", "space_group": "C2/m", "cell": {"a": 8.045, "b": 5.499, "c": 7.986, "beta": 92.76}, "sites": [["Sr", "2a", 0, 0, 0], ["Hg", "2c", 0, 0, 0.5], ["Be", "4i", 0.3775, 0, 0.7456], ["F", "4i", 0.2681, 0, 0.5783], ["F", "4i", 0.2885, 0, 0.9135], ["F", "8j", 0.0133, 0.2626, 0.2549]]}}, "values": {"formation_energy_eV_per_atom": -3.194, "energy_above_hull_meV_per_atom": 48, "cohesive_energy_eV_per_atom": 4.6, "band_gap_eV": 4.14, "gap_is_direct": false, "least_direct_gap_eV": 4.41, "density_g_per_cm3": 4.7, "volume_Å3_per_atom": 13.49, "magnetic_order": "none", "formation_energy_with_spin_orbit_eV_per_atom": -3.189, "band_gap_with_spin_orbit_eV": 4.03, "least_direct_gap_with_spin_orbit_eV": 4.25, "dimensions_of_bonding": 3, "is_polar": false, "nearest_neighbours_Å": {"Be–F": 1.55, "Hg–F": 2.21, "Sr–F": 2.46}, "neighbours": {"Sr": "10 F (2 at 2.46, 4 at 2.47 and 4 at 3.11 Å)", "Hg": "6 F (2 at 2.21 and 4 at 2.38 Å)", "Be": "4 F at 1.55 Å [BeF₄ tetrahedron, angles 106 to 121°]", "F1": "1 Be at 1.55 Å and 1 Hg at 2.21 Å", "F2": "1 Be at 1.55 Å and 3 Sr (1 at 2.46 and 2 at 3.11 Å)", "F3": "1 Be at 1.55 Å, 1 Hg at 2.38 Å and 1 Sr at 2.47 Å"}, "shortest_distances_of_other_pairs_Å": {"Hg–Be": 3.42, "Sr–Be": 3.43, "Sr–Hg": 3.98}, "lowest_mixture_of_other_formulas": [{"formula": "SrBeF4", "space_group": "P2_1/c", "share_of_atoms": 0.5, "formation_energy_eV_per_atom": -3.927, "structure_is_by_analogy": true}, {"formula": "BeF2", "space_group": "P3_121", "share_of_atoms": 0.25, "formation_energy_eV_per_atom": -3.503, "structure_is_from": "the Materials Project"}, {"formula": "HgF2", "space_group": "Fm-3m", "share_of_atoms": 0.25, "formation_energy_eV_per_atom": -1.614, "structure_is_from": "the Materials Project"}], "energy_above_that_mixture_meV_per_atom": 48}, "notes_on_the_results": {"notes": ["DFT reaches this structure both by itself and after a learned potential has taken the relaxation's first steps. No distortion of lower symmetry was looked for, except any that an order of spins or orbitals brings, so the crystal may be unstable against one.", "Through its 10 F, Sr shares edges with 6 Sr, 2 Hg and 4 Be, and corners with 2 Be. Through its 6 F, Hg shares edges with 2 Sr, and corners with 6 Be. Through its 4 F, Be shares edges with 2 Sr, and corners with 1 Sr and 3 Hg.", "The formation energy is relative to fcc Sr (ferromagnetic in r²SCAN, unlike the real metal; the moments lower that metal by about 8 meV per Sr atom), solid Hg, hcp Be and F₂ molecules.", "No moments survive from a start with parallel spins.", "The band gap is indirect, from the zone-boundary point k = (0.5, 0.5, −0.5) to Γ. The least direct gap lies at Γ. Here k is in the reciprocal axes of the conventional cell."]}, "run_times": {"relaxation_and_ground_state": ["The learned potential PET-MAD, first guess at the structure, which DFT may not use (12 atoms): 14 s on 4 vCPUs (AMD EPYC).", "r²SCAN single point, 4 runs (12 atoms): from 7 s (48 k-points) to 22 s (256 k-points) on 4 vCPUs (Intel Xeon), summing to 70 s.", "r²SCAN relaxation, 2 runs (12 atoms, 7 steps): 14 s (32 k-points) and 17 s (64 k-points) on 4 vCPUs (Intel Xeon).", "r²SCAN single point with band energies (12 atoms, 64 k-points, bands at 121 k-points): 9 s on 16 vCPUs (Intel Xeon).", "r²SCAN single point with band energies, 2 runs (12 atoms, 64 k-points): 13 s (bands at 15 k-points) and 16 s (bands at 34 k-points) on 4 vCPUs (Intel Xeon).", "r²SCAN+SOC single point with band energies, 2 runs (12 atoms, 48 k-points): 11 s (bands at 11 k-points) and 18 s (with a search for the band edges over many further k-points) on 16 vCPUs (Intel Xeon).", "Together these used 20 vCPU-minutes."]}}